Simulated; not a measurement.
{"what": "The passage of one Fe atom through monolayer 1H-MoS₂ with O in place of both S atoms of one column.", "series": ["Metals through monolayer 1H-MoS₂ with O in place of both S atoms of one column (the metal changes)", "Fe through openings in monolayer 1H-MoS₂ (the opening changes)"], "method": "Plane-wave PAW DFT in our DFT code, with a smooth cutoff about 540 eV, Gaussian smearing of 0.01 eV, a dipole correction and a search for lower electronic states at each minimum and top. Structures, and every value that names no other method, are from r²SCAN+rVV10 on Γ alone, at its own lattice constant. The values of HSE06+rVV10, rev-vdW-DF2, RPBE are single points at those structures, and not their own minima or saddles. HSE06's rVV10 has our DFT code's own fitted damping. RPBE has no dispersion. Each value under energies includes the change that r²SCAN+rVV10 gave on a Γ-centred 3×3 k-mesh. The periodic cell is neutral, with one guest, and the sheet free-standing, with no substrate, metal film or field. Energies are static, with no zero-point or thermal terms, and with collinear spin and no spin–orbit coupling.", "search": "The learned potential PET-MAD-S 1.6 proposed the structures: it dropped the atom on up to ten spots of each face (or of one, where they're alike) and put it at 16 random places in the sheet, all within 2.4 Å of the defect's middle, and relaxed 14 ways through, of which 3 had their minima relaxed in DFT. The minima and tops given here were then relaxed in r²SCAN+rVV10, with every atom free and the cell fixed, the tops by a climbing elastic band. The atom was also dropped into the widest channel in r²SCAN+rVV10 itself. The path is the lowest over all those hops, which may be joined through copies by symmetry. Hops that looked far lower than the highest weren't climbed. No path was tried on which the atom stays behind in place of one of the sheet's, so a lower route may exist. Bands were split at their relaxed dips, which then count as stops. The landings and the path were chosen on the coarser k-mesh. In choosing the deepest minimum, one more within 0.15 eV of the lowest was also compared on the finer one.", "lab_check": "The barriers are unchecked, as we found no measured one for a metal's passage through a known opening. Against related measurements, mostly on supported sheets or bulk crystals, r²SCAN+rVV10 missed two of our marks. Taking a top under the free atom's energy plus 0.3 eV as passable, it gave 4 of 5 reported outcomes (3 of them inferred with DFT's help), but not the only one that was blocked, Au at bilayer silica. For K on graphene it gave a binding 46% (0.46 eV) stronger, and a height just over 7% lower, than those on graphite, against marks of 25% and 7%. It met our marks on 6 bond lengths in graphene's holes (1.2% off on average; 4 are EXAFS fits of N-doped carbon powders) and on adatoms' sites and magnetism (5 of 6 right, but not Co's site).", "known_errors": "The search can miss a lower path or minimum. A second one, with other random starts and twice the effort, moved 5 of 58 random cases' barriers by over 0.1 eV: one down by 0.4 eV (53%), and four up by 8 to 14%. Another learned potential led DFT to a barrier over 0.1 eV lower in 2 of 27 (by 4 to 5%), and to such a deeper minimum in 1 of 28 (by 7% of its binding). Cells about twice as large moved 10 barriers by 0.05 eV on average (1.5% of their mean, but 45% of the smallest), and their binding energies by up to 7%, though the cases that depend most on the k-mesh weren't among them. In 4 cases VASP, on the same structures, differed by up to 0.02 eV in the barrier (at most 8%) and up to 0.13 eV in the binding energy (29% of that one).", "definitions": "A minimum counts if the guest has pulled none of the sheet's atoms from its place and lies within 3.2 Å of the defect's axis, or else only where no other was found. A landing is the lowest such one that an atom dropped from that side relaxed into, which can lie within the sheet, or at which the proposed paths stopped at over 2.1 Å from the middle on that side, if the way from there has the same top. A barrier is the path's top over that landing, so it leaves out the energy to get away again afterwards. The binding energy is the free atom's and the empty sheet's, less that of the deepest minimum that counts, which needn't lie on the path. A height is over the sheet's middle plane, as that lies about the atom. The solid metal is bcc Fe.", "empty_sheet": {"cell": "Mo27S52O2", "unstrained_lattice_constant_A": 3.172, "faces_are_alike": true, "widest_straight_channel_radius_to_the_nuclei_A": 1.77, "cell_moment_muB": {"r²SCAN+rVV10": 0.0, "HSE06+rVV10": 0.0, "rev-vdW-DF2": 0.0, "RPBE": 0.0}, "highest_filled_and_lowest_empty_level_from_the_upper_vacuum_eV": {"r²SCAN+rVV10": [-6.11, -4.48], "HSE06+rVV10": [-6.43, -4.36]}, "about": "This is the lowest form that was found from starts near the plain cut. One whose atoms have hopped to other sites could be lower.", "largest_move_as_the_opening_relaxed_A": 0.16}, "free_atom_moment_muB": {"r²SCAN+rVV10": 4.0, "HSE06+rVV10": 4.0, "rev-vdW-DF2": 4.0, "RPBE": 4.0}, "energies": {"barrier_from_above_eV": {"r²SCAN+rVV10": 3.21, "HSE06+rVV10": 3.03, "rev-vdW-DF2": 2.95, "RPBE": 3.16}, "binding_energy_eV": {"r²SCAN+rVV10": 1.97, "HSE06+rVV10": 1.21, "rev-vdW-DF2": 2.11, "RPBE": 1.37}, "top_over_the_free_atom_eV": {"r²SCAN+rVV10": 1.23, "HSE06+rVV10": 1.81, "rev-vdW-DF2": 0.84, "RPBE": 1.79}, "deepest_minimum_over_the_solid_metal_eV": {"r²SCAN+rVV10": 2.91}, "top_over_the_solid_metal_eV": {"r²SCAN+rVV10": 6.12}, "deepest_minimum_over_an_adatom_on_the_perfect_sheet_eV": {"r²SCAN+rVV10": 0.1, "HSE06+rVV10": -0.18, "rev-vdW-DF2": 0.18, "RPBE": 0.2}, "top_over_an_adatom_on_the_perfect_sheet_eV": {"r²SCAN+rVV10": 3.31, "HSE06+rVV10": 2.85, "rev-vdW-DF2": 3.13, "RPBE": 3.36}}, "agreement": {"barrier_from_above": "The 4 functionals span 0.26 eV (8% of r²SCAN+rVV10's value), and agree on the sign.", "binding_energy": "The 4 functionals span 0.90 eV (46% of r²SCAN+rVV10's value), and agree on the sign.", "top_over_the_free_atom": "The 4 functionals span 0.97 eV (79% of r²SCAN+rVV10's value), and agree on the sign."}, "rates": {"about": "log₁₀ of the passages a second of an atom at the upper landing, by Arrhenius's law with an assumed, and not calculated, attempt frequency of 10¹³ per second. It leaves out getting away on the far side, and the atom's leaving by easier ways.", "at_100_C": {"r²SCAN+rVV10": -30.4, "HSE06+rVV10": -27.9, "rev-vdW-DF2": -26.8, "RPBE": -29.7, "spread_in_decades": 3.5}, "at_400_C": {"r²SCAN+rVV10": -11.0, "HSE06+rVV10": -9.7, "rev-vdW-DF2": -9.1, "RPBE": -10.7, "spread_in_decades": 1.9}}, "landing_from_above": {"height_A": 2.46, "nearest_neighbours_A": {"O": [2.0], "S": [2.15, 2.16], "Mo": [2.52]}, "guest_hirshfeld_moment_muB": 2.71, "guest_bader_charge_e": 0.85, "largest_move_of_a_sheet_atom_A": 0.13, "cell_moment_muB": {"r²SCAN+rVV10": 2.0, "HSE06+rVV10": 2.0, "rev-vdW-DF2": 2.0, "RPBE": 2.0}, "highest_filled_and_lowest_empty_level_from_the_upper_vacuum_eV": {"r²SCAN+rVV10": [-4.61, -4.19], "HSE06+rVV10": [-4.75, -4.06]}}, "top_of_the_path": {"height_A": 0.83, "nearest_neighbours_A": {"O": [1.89, 2.1], "Mo": [2.25, 2.7, 2.8], "S": [2.34, 2.42]}, "guest_hirshfeld_moment_muB": 2.53, "guest_bader_charge_e": 0.89, "sheet_bonds_opened": ["Mo–O from 2.06 to 4.12 Å", "Mo–O from 2.06 to 3.25 Å"], "sheet_bonds_made": ["Mo–S from 4.10 to 2.68 Å", "Mo–S from 4.10 to 2.68 Å"], "largest_move_of_a_sheet_atom_A": 1.46, "cell_moment_muB": {"r²SCAN+rVV10": 2.0, "HSE06+rVV10": 2.0, "rev-vdW-DF2": 0.0, "RPBE": 0.0}, "highest_filled_and_lowest_empty_level_from_the_upper_vacuum_eV": {"r²SCAN+rVV10": [-5.49, -5.12], "HSE06+rVV10": [-5.8, -4.96]}, "energy_of_bending_the_sheet_alone_eV": 6.43}, "lower_minimum_away_from_the_opening": {"under_the_deepest_that_counts_eV": 0.14, "height_A": 2.5, "from_the_axis_A": 3.62, "nearest_neighbours_A": {"S": [2.14, 2.14, 2.15], "Mo": [2.52]}}, "path": {"about": "From above to below, in r²SCAN+rVV10, without the finer mesh. Energies count from the landing from above, and the images' include the smearing's entropy.", "steps": [{"minimum_eV": 0.0, "height_A": 2.46, "nearest_neighbours_A": {"O": [2.0], "S": [2.15, 2.16], "Mo": [2.52]}}, {"hop": "not climbed, as it looked far lower than the highest"}, {"minimum_eV": 0.07, "height_A": 2.23, "nearest_neighbours_A": {"O": [1.85], "S": [2.3, 2.3], "Mo": [2.51]}}, {"hop": "a copy of another by symmetry", "top_eV": 3.16, "images_height_A": [2.23, 2.03, 1.61, 1.37, 0.83, 0.83, 0.56, 0.04, -0.0], "images_eV": [0.07, 0.37, 1.44, 2.11, 3.16, 3.16, 3.09, 2.99, 2.87], "images_cell_moment_muB": [4.0, 2.0, 2.0, 2.0, 2.0, 2.0, 4.0, 4.0, 0.0]}, {"minimum_eV": 2.87, "height_A": 0.0, "nearest_neighbours_A": {"O": [1.85, 1.85], "Mo": [2.22, 2.46, 2.72, 2.8], "S": [2.35, 2.35]}}, {"hop": "climbed", "top_eV": 3.16, "images_height_A": [0.0, -0.04, -0.56, -0.83, -0.83, -1.37, -1.61, -2.03, -2.23], "images_eV": [2.87, 2.99, 3.09, 3.16, 3.16, 2.11, 1.44, 0.37, 0.07], "images_cell_moment_muB": [0.0, 4.0, 4.0, 2.0, 2.0, 2.0, 2.0, 2.0, 4.0]}, {"minimum_eV": 0.07, "height_A": -2.23, "nearest_neighbours_A": {"O": [1.85], "S": [2.3, 2.3], "Mo": [2.51]}}, {"hop": "not climbed, as it looked far lower than the highest"}, {"minimum_eV": 0.0, "height_A": -2.46, "nearest_neighbours_A": {"O": [2.0], "S": [2.15, 2.16], "Mo": [2.52]}}], "crosses_this_far_from_the_axis_A": 1.3, "higher_paths_tops_eV": [3.29, 3.46, 3.46]}, "structures": {"about": "Cartesian positions in Å, from r²SCAN+rVV10, of the guest and of 24 of the sheet's atoms about its way.", "cell": [[14.276, 8.242, 0.0], [-14.276, 8.242, 0.0], [0.0, 0.0, 17.0]], "empty": ["Mo 3.14 -1.81 0.00", "Mo 1.46 0.84 0.00", "S 3.10 0.01 1.55", "S 3.10 0.01 -1.55", "S -4.75 2.74 1.56", "S -4.75 2.74 -1.56", "Mo -1.46 0.84 0.00", "O 0.00 0.00 1.17", "O 0.00 0.00 -1.17", "Mo -3.16 3.63 0.00", "S -1.56 2.68 1.55", "S -1.56 2.68 -1.55", "Mo 0.00 3.63 0.00", "S 1.56 2.68 1.55", "S 1.56 2.68 -1.55", "Mo -3.14 -1.81 0.00", "S -1.54 -2.69 1.55", "S -1.54 -2.69 -1.55", "Mo 0.00 -1.69 0.00", "S 1.54 -2.69 1.55", "S 1.54 -2.69 -1.55", "Mo -4.72 0.92 0.00", "S -3.10 0.01 1.55", "S -3.10 0.01 -1.55"], "landing_from_above": ["Fe -1.34 0.78 2.48", "Mo 3.15 -1.82 -0.01", "Mo 1.49 0.86 -0.01", "S 3.11 0.01 1.54", "S 3.11 0.02 -1.56", "S -4.76 2.75 1.57", "S -4.76 2.75 -1.55", "Mo -1.46 0.85 -0.04", "O 0.02 -0.01 1.23", "O 0.03 -0.02 -1.15", "Mo -3.18 3.64 0.01", "S -1.56 2.76 1.66", "S -1.56 2.69 -1.54", "Mo 0.01 3.65 0.01", "S 1.57 2.68 1.55", "S 1.57 2.68 -1.55", "Mo -3.15 -1.83 0.01", "S -1.54 -2.70 1.55", "S -1.54 -2.70 -1.55", "Mo 0.00 -1.72 0.00", "S 1.55 -2.70 1.54", "S 1.54 -2.70 -1.56", "Mo -4.74 0.93 0.01", "S -3.17 -0.03 1.66", "S -3.11 0.01 -1.54"], "top_of_the_path": ["Fe -0.99 0.68 0.88", "Mo 3.23 -1.87 0.09", "Mo 1.62 0.73 0.20", "S 3.29 -0.06 1.68", "S 3.14 -0.04 -1.46", "S -4.59 2.64 1.30", "S -4.70 2.71 -1.64", "Mo -2.71 1.56 -0.28", "O 0.46 -0.30 1.58", "O 0.08 -0.03 -0.77", "Mo -3.10 4.01 -0.15", "S -1.56 2.86 1.50", "S -1.54 3.01 -1.76", "Mo 0.02 3.71 -0.04", "S 1.56 2.70 1.61", "S 1.56 2.57 -1.45", "Mo -3.16 -1.87 -0.02", "S -1.55 -2.72 1.62", "S -1.45 -2.65 -1.47", "Mo 0.13 -1.79 0.19", "S 1.67 -2.82 1.67", "S 1.59 -2.70 -1.46", "Mo -5.01 0.66 -0.14", "S -3.20 -0.05 1.54", "S -3.33 -0.16 -1.75"]}, "run_times": ["relaxation with r²SCAN+rVV10 in our DFT code (3 atoms): 6 s on 8 vCPUs (AMD EPYC).", "starting structures, relaxed by the learned potential PET-MAD-S 1.6 (81 atoms): 46 s on 4 vCPUs (AMD EPYC).", "r²SCAN+rVV10 relaxations in our DFT code, with searches for lower electronic states, 15 runs (81 to 82 atoms): 117 to 1,852 s each on 16 vCPUs (AMD EPYC, AMD EPYC 9755, Intel Xeon).", "a search for resting places and paths, by the learned potential PET-MAD-S 1.6 (82 atoms): 1,637 s on 8 vCPUs (AMD EPYC).", "r²SCAN+rVV10 climbing elastic band in our DFT code, with a search for lower electronic states at its top, 8 runs (82 atoms): 1,471 to 7,220 s each on 16 vCPUs (AMD EPYC, Intel Xeon, Intel Xeon Platinum 8259CL).", "single points in our DFT code, with searches for lower electronic states, by r²SCAN+rVV10, rev-vdW-DF2, RPBE, 5 runs (1 to 82 atoms): 460 to 2,124 s each on 16 vCPUs (AMD EPYC, Intel Xeon, Intel Xeon 6975P-C).", "HSE06+rVV10 single point in our DFT code, started from r²SCAN+rVV10's, with searches for lower electronic states, 2 runs (82 atoms): 89 to 90 s each on one H100.", "single points in our DFT code, with searches for lower electronic states, by r²SCAN+rVV10 (81 atoms): 387 s on 16 vCPUs (Intel Xeon).", "HSE06+rVV10 single point in our DFT code, started from r²SCAN+rVV10's, with searches for lower electronic states, 2 runs (1 to 81 atoms): 24 to 44 s each on one H200.", "r²SCAN+rVV10 relaxation of the solid metal in our DFT code (1 atoms): 13 s on 8 vCPUs (AMD EPYC)."]}